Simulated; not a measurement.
{"series": "C on Sb's site in different crystals", "what_changes": "the host, in order of its band gap", "about": "These values are gathered from the members' own records, and the series may have further members that aren't given here. A pair of members is compared in the methods that have both. The methods disagree on it if two put it in opposite orders, each by more than any stated margin, and it's otherwise too close to tell if one is within that margin. Signs are counted likewise. A percentage is null where the mean size is within the margin. Agreement between methods doesn't show that they're right.", "quantities": [{"quantity": "the donor level, at which it stops being positive, in eV below the conduction-band bottom", "methods_and_checks": ["Each member is one guest atom in a supercell at one k-point, corrected for the cell's size, and usually by a larger cell in r²SCAN, which in narrow gaps has four. With VASP its structures were searched for in PBEsol and relaxed in r²SCAN, with rVV10 where that is named. The hybrids HSE06 and DD-RSH-CAM, in our DFT code, start mainly from those and from each other's, and r²SCAN's levels are set against HSE06's band edges, so the three aren't independent. Spin–orbit coupling is left out. Where an element has several sites, members may be on different ones. A value that isn't settled is left out, and the members' own records have further doubts. On 104 measured levels r²SCAN was 14% of the gap off on average, which passed our mark. It missed on 3d metals on a site and in Ge. On 105 measured levels HSE06 was 13% of the gap off on average, which passed our mark. It missed on 3d metals on a site, on interstitials and in Ge. On 98 measured levels DD-RSH-CAM was 16% of the gap off on average, which passed our mark. It missed on 3d metals on a site, on interstitials, in Ge, on single acceptors, on interstitial hydrogen and on 3d metals. The tests of the method as it's run here weren't blind: the calculation, and our rules for which values count, were refined after results on those cases had been seen, though nothing was fitted to them. In earlier blind tests against measurement, all three passed our mark on hydrogen and missed it on single donors, and r²SCAN passed it on 3d metals and missed it on single acceptors. A level in the gap is never negative, so the tally of signs says nothing here."], "members": [{"member": "InSb (F-43m)", "note": "None was found in each method."}, {"member": "Sb2Te3 (R-3m)", "r²SCAN+rVV10": 0.33, "HSE06": 0.31, "DD-RSH-CAM": 0.27}, {"member": "BiSbTe3 (P2/m)", "r²SCAN+rVV10": 0.35, "HSE06": 0.33, "DD-RSH-CAM": 0.3}, {"member": "GaSb (F-43m)", "note": "None was found in each method."}, {"member": "GaAlSb2 (P-4m2)", "note": "None was found in each method."}, {"member": "Al2SbAs (P-4m2)", "note": "None was found in each method."}, {"member": "Sb2Se3 (Pnma)", "r²SCAN+rVV10": 0.45, "HSE06": 0.44, "DD-RSH-CAM": 0.42}, {"member": "Al4Sb3As (P-43m)", "note": "None was found in each method."}, {"member": "Al8SbAs7 (F-43m)", "note": "None was found in each method."}, {"member": "AlSb (F-43m)", "note": "None was found in each method."}, {"member": "Sb2S3 (Pnma)", "r²SCAN+rVV10": 0.54, "HSE06": 0.46, "DD-RSH-CAM": 0.45}], "agreement": {"margin": 0.05, "all methods": {"on_each_member's_sign": {"agree": 4, "disagree": 0}, "on_each_pair's_order": {"agree": 4, "disagree": 0, "too_close_to_tell": 2}}, "HSE06 against r²SCAN+rVV10": {"on_each_member's_sign": {"agree": 4, "disagree": 0}, "on_each_pair's_order": {"agree": 4, "disagree": 0, "too_close_to_tell": 2}, "mean_difference": -0.0325, "mean_absolute_difference_as_percent_of_the_mean_size": 7.8, "mean_absolute_difference_in_changes_between_members_as_percent_of_their_mean_size": 28.8}, "DD-RSH-CAM against r²SCAN+rVV10": {"on_each_member's_sign": {"agree": 4, "disagree": 0}, "on_each_pair's_order": {"agree": 4, "disagree": 0, "too_close_to_tell": 2}, "mean_difference": -0.0575, "mean_absolute_difference_as_percent_of_the_mean_size": 13.8, "mean_absolute_difference_in_changes_between_members_as_percent_of_their_mean_size": 26.0}}}, {"quantity": "the acceptor level, at which it turns negative, in eV above the valence-band top", "methods_and_checks": ["Each member is one guest atom in a supercell at one k-point, corrected for the cell's size, and usually by a larger cell in r²SCAN, which in narrow gaps has four. With VASP its structures were searched for in PBEsol and relaxed in r²SCAN, with rVV10 where that is named. The hybrids HSE06 and DD-RSH-CAM, in our DFT code, start mainly from those and from each other's, and r²SCAN's levels are set against HSE06's band edges, so the three aren't independent. Spin–orbit coupling is left out. Where an element has several sites, members may be on different ones. A value that isn't settled is left out, and the members' own records have further doubts. On 104 measured levels r²SCAN was 14% of the gap off on average, which passed our mark. It missed on 3d metals on a site and in Ge. On 105 measured levels HSE06 was 13% of the gap off on average, which passed our mark. It missed on 3d metals on a site, on interstitials and in Ge. On 98 measured levels DD-RSH-CAM was 16% of the gap off on average, which passed our mark. It missed on 3d metals on a site, on interstitials, in Ge, on single acceptors, on interstitial hydrogen and on 3d metals. The tests of the method as it's run here weren't blind: the calculation, and our rules for which values count, were refined after results on those cases had been seen, though nothing was fitted to them. In earlier blind tests against measurement, all three passed our mark on hydrogen and missed it on single donors, and r²SCAN passed it on 3d metals and missed it on single acceptors. A level in the gap is never negative, so the tally of signs says nothing here."], "members": [{"member": "InSb (F-43m)", "note": "A hydrogen-like model gives it in each method.", "r²SCAN+rVV10": 0.02, "HSE06": 0.02, "DD-RSH-CAM": 0.02}, {"member": "Sb2Te3 (R-3m)", "r²SCAN+rVV10": 0.23, "HSE06": 0.3, "DD-RSH-CAM": 0.13}, {"member": "BiSbTe3 (P2/m)", "r²SCAN+rVV10": 0.41, "HSE06": 0.52, "DD-RSH-CAM": 0.31}, {"member": "GaSb (F-43m)", "note": "A hydrogen-like model gives it in each method.", "r²SCAN+rVV10": 0.02, "HSE06": 0.02, "DD-RSH-CAM": 0.02}, {"member": "GaAlSb2 (P-4m2)", "note": "A hydrogen-like model gives it in each method.", "r²SCAN+rVV10": 0.02, "HSE06": 0.02, "DD-RSH-CAM": 0.02}, {"member": "Al2SbAs (P-4m2)", "note": "A hydrogen-like model gives it in each method.", "r²SCAN+rVV10": 0.05, "HSE06": 0.05, "DD-RSH-CAM": 0.05}, {"member": "Sb2Se3 (Pnma)", "r²SCAN+rVV10": 1.27, "HSE06": 1.3, "DD-RSH-CAM": 1.26}, {"member": "Al4Sb3As (P-43m)", "note": "A hydrogen-like model gives it in each method.", "r²SCAN+rVV10": 0.06, "HSE06": 0.06, "DD-RSH-CAM": 0.06}, {"member": "Al8SbAs7 (F-43m)", "note": "A hydrogen-like model gives it in each method.", "r²SCAN": 0.08, "HSE06": 0.08, "DD-RSH-CAM": 0.08}, {"member": "AlSb (F-43m)", "note": "A hydrogen-like model gives it in each method.", "r²SCAN+rVV10": 0.06, "HSE06": 0.06, "DD-RSH-CAM": 0.06}, {"member": "Sb2S3 (Pnma)", "r²SCAN+rVV10": 1.56, "HSE06": 1.57, "DD-RSH-CAM": 1.58}], "agreement": {"margin": 0.05, "all methods": {"on_each_member's_sign": {"agree": 7, "disagree": 0, "too_close_to_tell": 4}, "on_each_pair's_order": {"agree": 36, "disagree": 0, "too_close_to_tell": 19}}, "DD-RSH-CAM against HSE06": {"on_each_member's_sign": {"agree": 7, "disagree": 0, "too_close_to_tell": 4}, "on_each_pair's_order": {"agree": 36, "disagree": 0, "too_close_to_tell": 19}, "mean_difference": -0.0373, "mean_absolute_difference_as_percent_of_the_mean_size": 10.8, "mean_absolute_difference_in_changes_between_members_as_percent_of_their_mean_size": 12.8}, "r²SCAN+rVV10 against HSE06": {"on_each_member's_sign": {"agree": 6, "disagree": 0, "too_close_to_tell": 4}, "on_each_pair's_order": {"agree": 30, "disagree": 0, "too_close_to_tell": 15}, "mean_difference": -0.022, "mean_absolute_difference_as_percent_of_the_mean_size": 5.6, "mean_absolute_difference_in_changes_between_members_as_percent_of_their_mean_size": 6.3}}}, {"quantity": "formation energy from the elements at 0 K, with the Fermi level in mid-gap, in eV", "methods_and_checks": ["The guest comes from its element at 0 K, and any atom that it replaces returns to its own, so no compound limits their chemical potentials. The Fermi level is in the middle of HSE06's gap, and each method has its own lowest charge there. The elements have r²SCAN's structures and magnetic orders in each method, but for weak moments and moves worth under 0.05 eV, and any change that r²SCAN found in a larger supercell is added in each. Unless it's noted otherwise, the r²SCAN and rev-vdW-DF2 values are VASP's, shifted by our DFT code's difference from it on single points in r²SCAN. The HSE06 value comes from the same code and supercells as its levels, with no dispersion forces. The rev-vdW-DF2 value comes from single points in VASP on r²SCAN's structures and spins, at each charge within 0.5 eV of the lowest in r²SCAN. HSE06's and rev-vdW-DF2's formation energies haven't been checked against measurements."], "members": [{"member": "InSb (F-43m)", "r²SCAN+rVV10": 3.38, "HSE06": 3.59, "rev-vdW-DF2": 2.86}, {"member": "Sb2Te3 (R-3m)", "note": "The charge in mid-gap is 0 in r²SCAN+rVV10, 0 in HSE06, −1 in rev-vdW-DF2.", "r²SCAN+rVV10": 4.26, "HSE06": 4.33, "rev-vdW-DF2": 4.09}, {"member": "BiSbTe3 (P2/m)", "r²SCAN+rVV10": 4.41, "HSE06": 4.45, "rev-vdW-DF2": 4.33}, {"member": "GaSb (F-43m)", "r²SCAN+rVV10": 2.49, "HSE06": 2.55, "rev-vdW-DF2": 1.92}, {"member": "GaAlSb2 (P-4m2)", "r²SCAN+rVV10": 2.1, "HSE06": 2.23, "rev-vdW-DF2": 1.56}, {"member": "Al2SbAs (P-4m2)", "r²SCAN+rVV10": 1.35, "HSE06": 1.5, "rev-vdW-DF2": 0.84}, {"member": "Sb2Se3 (Pnma)", "r²SCAN+rVV10": 3.68, "HSE06": 3.59, "rev-vdW-DF2": 3.57}, {"member": "Al4Sb3As (P-43m)", "r²SCAN+rVV10": 1.58, "HSE06": 1.74, "rev-vdW-DF2": 1.07}, {"member": "Al8SbAs7 (F-43m)", "r²SCAN": 0.76, "HSE06": 0.92, "rev-vdW-DF2": 0.28}, {"member": "AlSb (F-43m)", "r²SCAN+rVV10": 1.66, "HSE06": 1.84, "rev-vdW-DF2": 1.16}, {"member": "Sb2S3 (Pnma)", "r²SCAN+rVV10": 2.91, "HSE06": 2.68, "rev-vdW-DF2": 2.89}], "agreement": {"margin": 0.1, "all methods": {"on_each_member's_sign": {"agree": 11, "disagree": 0}, "on_each_pair's_order": {"agree": 52, "disagree": 0, "too_close_to_tell": 3}}, "rev-vdW-DF2 against HSE06": {"on_each_member's_sign": {"agree": 11, "disagree": 0}, "on_each_pair's_order": {"agree": 52, "disagree": 0, "too_close_to_tell": 3}, "mean_difference": -0.441, "mean_absolute_difference_as_percent_of_the_mean_size": 17.9, "mean_absolute_difference_in_changes_between_members_as_percent_of_their_mean_size": 25.7}, "r²SCAN+rVV10 against HSE06": {"on_each_member's_sign": {"agree": 10, "disagree": 0}, "on_each_pair's_order": {"agree": 43, "disagree": 0, "too_close_to_tell": 2}, "mean_difference": -0.068, "mean_absolute_difference_as_percent_of_the_mean_size": 4.6, "mean_absolute_difference_in_changes_between_members_as_percent_of_their_mean_size": 11.8}}}]}